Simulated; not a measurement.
{"formula": "Ba5Bi2O10", "space_group": "Cc", "property": "refractive index and optical absorption", "method": {"name": "r²SCAN by independent particles, moved to HSE06's gap, without excitons, local fields, phonons or spin–orbit coupling", "program": "dft", "known_error": "In our tests on 54 crystals with direct gaps over 1.2 eV, it missed the refractive index measured below the gap by 3% on average, while Abbe numbers were about a quarter too high, and absorption near the edge was often only half the measured."}, "notes": ["If p, d or f levels of Bi form a band edge, spin–orbit coupling mixes them, which can brighten a weak or forbidden transition, though not one that parity forbids, and can shrink the spread between polarisations.", "The onsets share the error of HSE06's gap. In our tests on 150 semiconductors to which it gave 1 to 4 eV, HSE06 missed the measured gap by 0.3 eV on average, and was up to about 1 eV too narrow in ionic ones.", "The remaining notes are on the crystal's structure and ground state.", "The gap in r²SCAN is typically 20 to 30% too narrow, by our tests."], "caution": "The crystal's structure or ground state is in some doubt; see the notes after the results.", "structure": {"cell": {"a": 6.254, "b": 10.869, "c": 18.474, "beta": 88.55}, "sites": [["Ba", "4a", 0, 0.0088, 0], ["Ba", "4a", 0.0223, 0.0145, 0.7442], ["Ba", "4a", 0.0226, 0.3175, 0.8951], ["Ba", "4a", 0.0475, 0.3409, 0.3507], ["Ba", "4a", 0.505, 0.1685, 0.6235], ["Bi", "4a", 0.0241, 0.3473, 0.7042], ["Bi", "4a", 0.4951, 0.1716, 0.0416], ["O", "4a", 0.0899, 0.4811, 0.2439], ["O", "4a", 0.182, 0.2136, 0.4779], ["O", "4a", 0.2532, 0.3829, 0.6112], ["O", "4a", 0.2119, 0.2353, 0.0032], ["O", "4a", 0.2562, 0.2541, 0.7586], ["O", "4a", 0.2699, 0.1843, 0.2745], ["O", "4a", 0.3157, 0.067, 0.1256], ["O", "4a", 0.4463, 0.4184, 0.3729], ["O", "4a", 0.5182, 0.0174, 0.9781], ["O", "4a", 0.4655, 0.3077, 0.132]], "relaxed_in": "r²SCAN", "starting_structure": "a guess, made by putting other elements into another crystal's structure, and relaxing or resizing it with learned potentials"}, "values": {"refractive_index_at_long_wavelengths": 2.0, "electronic_permittivity": 4.01, "refractive_index_at_589_nm": 2.08, "refractive_index_at_589_nm_by_polarisation": {"nearly perpendicular to the bc plane": 2.05, "along b": 2.07, "at 9° from c": 2.12}, "birefringence_at_long_wavelengths": 0.054, "birefringence_at_589_nm": 0.069, "abbe_number": 15, "onset_of_direct_absorption_at_1_per_μm_eV": 2.92, "onset_above_band_gap_eV": 0.13, "onset_of_direct_absorption_at_10_per_μm_eV": 3.41, "direct_absorption_at_589_nm_per_μm": 0, "efficiency_of_an_ideal_solar_cell_0.5_μm_thick_by_direct_absorption_percent": 5.4}, "ground_state": {"method": "r²SCAN", "program": "dft", "energy_above_hull_meV_per_atom": 5, "magnetic_order": "none"}, "notes_on_the_results": {"notes": ["Every transition is moved up by 0.91 eV, which makes the least direct gap 2.83 eV, as in HSE06. The band gap in HSE06 is 2.79 eV, and without phonons nothing is absorbed between the two.", "The transition across r²SCAN's least direct gap, at Γ, is weak: its Kane energy 2|p|²/m is 0.24 eV, as a mean over polarisations. That is summed over the 2 transitions within about 0.03 eV of the lowest. The first transition at that point whose mean Kane energy is 1 eV or more lies 1.28 eV higher.", "Some polarisation reaches 1 per μm at 2.86 eV, and at 2.96 eV all of them do, a spread of 0.10 eV. The first polarisation lies at 19° from c and the last at 8° from a, 81° apart.", "Up to 10 eV, the mean ε₂, smoothed, has 5 peaks, of which the lowest in energy and the most prominent are 1.4 at 3.5 eV, 3.1 at 4.6 eV, 4.7 at 6.8 eV and 7.2 at 7.6 eV.", "Sunlight (AM1.5G) offers 3.2 mA/cm² above the band gap of 2.79 eV, of which a film 500 nm thick on a mirror, with no reflection at its front, absorbs 2.4. With only the radiative loss of a perfect absorber with that gap, a film's efficiency would be 5.4%.", "The remaining notes are on the crystal's structure and ground state.", "The crystal's relaxation moved far from the starting structure."]}, "run_times": {"this_property": ["HSE06 single point with band energies (34 atoms, 16 k-points, bands at 1 k-point): 57 s on 32 vCPUs (AMD EPYC).", "r²SCAN single point with independent-particle optics, 2 runs (34 atoms, 30 k-points): 43 s (1 k-point for the optics, 103 empty bands) and 18 min (173 empty bands) on 16 vCPUs (AMD EPYC).", "Together these used 5.4 vCPU-hours."]}}